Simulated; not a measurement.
{"series": "The resistivity of foreign atoms on the Al site 2d of Cu2Al3", "what_changes": "the foreign element", "about": "These values are gathered from the members' own records, and the series may have further members that aren't given here. A pair of members is compared in the methods that have both. The methods disagree on it if two put it in opposite orders, each by more than any stated margin, and it's otherwise too close to tell if one is within that margin. Signs are counted likewise. A percentage is null where the mean size is within the margin. Agreement between methods doesn't show that they're right.", "quantities": [{"quantity": "the added resistivity in the dilute limit, in µΩ·cm per at.%, as a mean over directions", "methods_and_checks": ["The cold residual resistivity of a lone relaxed defect, by plane-wave PAW DFT, with no spin–orbit coupling. This method passed its lab check on elemental metals. The main method differed from the measured residual resistivities of 67 solutes and vacancies, in 12 elemental metals, by 30% on average, where our limit for passing is 35%. The 6 vacancies were off by a factor of 1.6 on average (5 too high), and the 12 solutes in cobalt by a factor of 1.6 on average (11 too low). The worst was a magnetic solute, too low by a factor of 4.9 in r²SCAN, but within a quarter in three other functionals. The main method differed from 6 less certain values, among them Ru's only two, by a factor of 2.3 on average. We found no measurement for Rh, Ir or a compound."], "members": [{"member": "N in a hole 2.4 Å from a vacancy on the Al site 2d", "note": "In r²SCAN it's only metastable, since the same atoms are 1.21 eV lower as a pair: N at a vacancy of Cu, near Cu on the Al site 2d.", "r²SCAN": 37.5, "PBEsol": 33.0, "RPBE": 30.1, "LAK": 37.9}, {"member": "O beside a vacancy on the Al site 2d", "note": "In r²SCAN it's only metastable, since the same atoms are 1.29 eV lower as a pair: O at a vacancy of Cu, near Cu on the Al site 2d.", "r²SCAN": 32.3, "PBEsol": 28.6, "RPBE": 25.7, "LAK": 32.7}, {"member": "Cl bound to a vacancy on the Al site 2d", "note": "In r²SCAN it's only metastable, since the same atoms are 0.17 eV lower as a pair: Cl at a vacancy of Cu, near Cu on the Al site 2d.", "r²SCAN": 30.4, "PBEsol": 27.9, "RPBE": 25.5, "LAK": 30.6}], "agreement": {"margin": 0.1, "all methods": {"on_each_member's_sign": {"agree": 3, "disagree": 0}, "on_each_pair's_order": {"agree": 3, "disagree": 0}}, "PBEsol against r²SCAN": {"on_each_member's_sign": {"agree": 3, "disagree": 0}, "on_each_pair's_order": {"agree": 3, "disagree": 0}, "mean_difference": -3.57, "mean_absolute_difference_as_percent_of_the_mean_size": 10.7, "mean_absolute_difference_in_changes_between_members_as_percent_of_their_mean_size": 28.2}, "RPBE against r²SCAN": {"on_each_member's_sign": {"agree": 3, "disagree": 0}, "on_each_pair's_order": {"agree": 3, "disagree": 0}, "mean_difference": -6.3, "mean_absolute_difference_as_percent_of_the_mean_size": 18.9, "mean_absolute_difference_in_changes_between_members_as_percent_of_their_mean_size": 35.2}, "LAK against r²SCAN": {"on_each_member's_sign": {"agree": 3, "disagree": 0}, "on_each_pair's_order": {"agree": 3, "disagree": 0}, "mean_difference": 0.333, "mean_absolute_difference_as_percent_of_the_mean_size": 1.0, "mean_absolute_difference_in_changes_between_members_as_percent_of_their_mean_size": 2.8}}}]}